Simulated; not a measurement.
{"series": "Core levels after adsorption of the compounds MF3 on bare monoclinic ZrO₂(-111)", "what_changes": "the central atom M", "about": "These values are gathered from the members' own records, and the series may have further members that aren't given here. A pair of members is compared in the methods that have both. The methods disagree on it if two put it in opposite orders, each by more than any stated margin, and it's otherwise too close to tell if one is within that margin. Signs are counted likewise. A percentage is null where the mean size is within the margin. Agreement between methods doesn't show that they're right.", "quantities": [{"quantity": "shift of the named atom's line from the free molecule's, in eV", "methods_and_checks": ["Plane-wave PAW DFT in VASP 6.6.1, as the difference of total energies with and without a core hole, corrected on a surface for the hole's periodic images. Each functional takes the same structure, which r²SCAN+rVV10 in our DFT code relaxed, mostly from a learned potential's proposal. Each element's binding energies are tied to one measured line, so the functionals' agreement on their size shows little, and it's their changes between members that test them. The runs have a frozen core, and on our test molecules r²SCAN's 2p shifts of Al, Si, P and S were on average 6 to 7% larger than all-electron PySCF's, by up to 0.6 eV, and some metals' were off by as large a share or more. A small shift whose initial- and final-state parts nearly cancel can be off by a larger one. A member with unlike atoms of an element gives the sort that its note names. Unless the quantity names an element, that atom can be of another element from one member to the next, as the one that binds comes first. Outside metals each face has its own zero, its vacuum level, so a change of binding energy between faces includes that of their potentials, and spectra wouldn't show it as it stands. Members can differ in their site and coverage, and their own records have the known errors."], "members": [{"member": "BF3", "note": "1s of B in BF3, bonded to 3 F, and to O of the surface; counted from free BF3's B bonded to 3 F; its sort is unchecked against measurements", "r²SCAN": -3.93, "HSE06": -3.95, "PBEsol": -3.86}, {"member": "ClF3", "note": "2p3/2 of Cl in ClF3, bonded to 3 F, and to O of the surface; counted from free ClF3's Cl bonded to 3 F; its own record has a doubt; its sort is unchecked against measurements. Its energy was slow to settle, probably as electrons drifted into a level that the hole pulls down, so every functional's value may include some or all of that transfer.", "r²SCAN": -4.55, "HSE06": -4.03, "PBEsol": -4.38}], "agreement": {"margin": 0.1, "all methods": {"on_each_member's_sign": {"agree": 2, "disagree": 0}, "on_each_pair's_order": {"agree": 0, "disagree": 0, "too_close_to_tell": 1}}, "HSE06 against r²SCAN": {"on_each_member's_sign": {"agree": 2, "disagree": 0}, "on_each_pair's_order": {"agree": 0, "disagree": 0, "too_close_to_tell": 1}, "mean_difference": 0.25, "mean_absolute_difference_as_percent_of_the_mean_size": 6.4, "mean_absolute_difference_in_changes_between_members_as_percent_of_their_mean_size": 87.1}, "PBEsol against r²SCAN": {"on_each_member's_sign": {"agree": 2, "disagree": 0}, "on_each_pair's_order": {"agree": 1, "disagree": 0}, "mean_difference": 0.12, "mean_absolute_difference_as_percent_of_the_mean_size": 2.8, "mean_absolute_difference_in_changes_between_members_as_percent_of_their_mean_size": 16.1}}}, {"quantity": "F 1s binding energy from the clean face's vacuum level, in eV", "methods_and_checks": ["Plane-wave PAW DFT in VASP 6.6.1, as the difference of total energies with and without a core hole, corrected on a surface for the hole's periodic images. Each functional takes the same structure, which r²SCAN+rVV10 in our DFT code relaxed, mostly from a learned potential's proposal. Each element's binding energies are tied to one measured line, so the functionals' agreement on their size shows little, and it's their changes between members that test them. The runs have a frozen core, and on our test molecules r²SCAN's 2p shifts of Al, Si, P and S were on average 6 to 7% larger than all-electron PySCF's, by up to 0.6 eV, and some metals' were off by as large a share or more. A small shift whose initial- and final-state parts nearly cancel can be off by a larger one. A member with unlike atoms of an element gives the sort that its note names. Unless the quantity names an element, that atom can be of another element from one member to the next, as the one that binds comes first. Outside metals each face has its own zero, its vacuum level, so a change of binding energy between faces includes that of their potentials, and spectra wouldn't show it as it stands. Members can differ in their site and coverage, and their own records have the known errors."], "members": [{"member": "BF3", "note": "1s of F in BF3, bonded to B, and to Zr of the surface; its sort is unchecked against measurements", "r²SCAN": 691.15, "HSE06": 691.12, "PBEsol": 691.14}, {"member": "NF3", "note": "1s of F in NF3, bonded to N; its own record has a doubt; its sort is unchecked against measurements. Its energy was slow to settle, probably as electrons drifted into a level that the hole pulls down, so every functional's value may include some or all of that transfer.", "HSE06": 694.06, "PBEsol": 693.71}, {"member": "ClF3", "note": "1s of F in ClF3, bonded to Cl, and to Zr of the surface; its own record has a doubt; its sort is unchecked against measurements. Its energy was slow to settle, probably as electrons drifted into a level that the hole pulls down, so every functional's value may include some or all of that transfer.", "r²SCAN": 689.79, "HSE06": 689.81, "PBEsol": 689.83}]}, {"quantity": "shift from the substrate's own line, of a surface atom that the species has changed, in eV", "methods_and_checks": ["Plane-wave PAW DFT in VASP 6.6.1, as the difference of total energies with and without a core hole, corrected on a surface for the hole's periodic images. Each functional takes the same structure, which r²SCAN+rVV10 in our DFT code relaxed, mostly from a learned potential's proposal. Each element's binding energies are tied to one measured line, so the functionals' agreement on their size shows little, and it's their changes between members that test them. The runs have a frozen core, and on our test molecules r²SCAN's 2p shifts of Al, Si, P and S were on average 6 to 7% larger than all-electron PySCF's, by up to 0.6 eV, and some metals' were off by as large a share or more. A small shift whose initial- and final-state parts nearly cancel can be off by a larger one. A member with unlike atoms of an element gives the sort that its note names. Unless the quantity names an element, that atom can be of another element from one member to the next, as the one that binds comes first. Outside metals each face has its own zero, its vacuum level, so a change of binding energy between faces includes that of their potentials, and spectra wouldn't show it as it stands. Members can differ in their site and coverage, and their own records have the known errors."], "members": [{"member": "BF3", "note": "3d5/2 of surface Zr bonded to 6 O, and to F of the species; its sort is unchecked against measurements", "r²SCAN": 0.2, "HSE06": 0.23, "PBEsol": 0.19}, {"member": "NF3", "note": "3d5/2 of surface Zr bonded to 6 O, and to N of the species; its sort is unchecked against measurements", "r²SCAN": 0.04, "HSE06": 0.06, "PBEsol": 0.03}, {"member": "ClF3", "note": "3d5/2 of surface Zr bonded to 6 O, and to F of the species; its sort is unchecked against measurements", "r²SCAN": -0.04, "HSE06": -0.03, "PBEsol": -0.04}], "agreement": {"margin": 0.1, "all methods": {"on_each_member's_sign": {"agree": 1, "disagree": 0, "too_close_to_tell": 2}, "on_each_pair's_order": {"agree": 2, "disagree": 0, "too_close_to_tell": 1}}, "HSE06 against r²SCAN": {"on_each_member's_sign": {"agree": 1, "disagree": 0, "too_close_to_tell": 2}, "on_each_pair's_order": {"agree": 2, "disagree": 0, "too_close_to_tell": 1}, "mean_difference": 0.02, "mean_absolute_difference_as_percent_of_the_mean_size": null, "mean_absolute_difference_in_changes_between_members_as_percent_of_their_mean_size": 8.3}, "PBEsol against r²SCAN": {"on_each_member's_sign": {"agree": 1, "disagree": 0, "too_close_to_tell": 2}, "on_each_pair's_order": {"agree": 2, "disagree": 0, "too_close_to_tell": 1}, "mean_difference": -0.00667, "mean_absolute_difference_as_percent_of_the_mean_size": null, "mean_absolute_difference_in_changes_between_members_as_percent_of_their_mean_size": 4.2}}}]}